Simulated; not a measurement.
{"formula": "Eu(SO4)F", "space_group": "Pnma", "property": "magnetic ground state among collinear orders", "method": {"name": "r²SCAN", "program": "dft", "known_error": "On compounds whose moments are Eu's in our tests, it told rightly whether a magnet has a net moment or is an antiferromagnet in 40 of 65, gave a net moment to 25 of the 51 antiferromagnets, and gave moments to all 6 that have no magnetic order. Its competing phases and elements may have used any of our builds. Put on one zero, their energies agreed within 0.13 meV per atom in nine of ten, but about one magnetic run in fifty ended in another state."}, "notes": ["The moments are spins alone, and a site's is that within a sphere whose radius is about 0.4 of its atom's shortest bond.", "r²SCAN puts Eu's filled 4f levels too high, which narrows the gap of a compound of divalent Eu or closes it, and its volume can be 5% too small. It also binds trivalent Eu too weakly, by about 0.6 eV for each Eu atom beyond its usual error, in our test against measurement.", "Beside the open 4f shell of trivalent Ce, Eu or Yb, the gap in r²SCAN usually opens at the 4f levels, and was 4 to 8 times too narrow in our tests on five oxides."], "caution": "Some of these results are doubtful; see the notes after them.", "structure": {"cell": {"a": 8.513, "b": 7.083, "c": 6.46}, "sites": [["Eu", "4c", 0.0537, 0.25, 0.1546], ["S", "4c", 0.4053, 0.25, 0.8104], ["O", "4c", 0.0149, 0.25, 0.5154], ["O", "4c", 0.2424, 0.25, 0.8775], ["O", "8d", 0.0628, 0.5844, 0.173], ["F", "4c", 0.2933, 0.25, 0.298]], "relaxed_in": "r²SCAN", "starting_structure": "a guess, made by putting other elements into another crystal's structure, and relaxing or resizing it with learned potentials"}, "values": {"magnetic_order": "ferromagnetic", "kind_of_order_is_decided_in_this_method": false, "net_moment_μB_per_formula_unit": 6.0, "magnetisation_T": 0.72, "site_moments_μB": {"Eu": 5.9}, "list_of_orders": [{"order": "spins opposed in half of the Eu–Eu pairs at 4.16 Å, none at 4.43 Å and none at 6.46 Å", "energy_meV_per_magnetic_atom": -14.7}, {"order": "spins opposed in half of the Eu–Eu pairs at 4.16 Å, none at 4.43 Å and all at 6.46 Å", "energy_meV_per_magnetic_atom": -14.2}, {"order": "spins opposed in half of the Eu–Eu pairs at 4.16 Å, half at 4.43 Å and none at 6.46 Å", "energy_meV_per_magnetic_atom": -13.2}, {"order": "spins opposed in half of the Eu–Eu pairs at 4.16 Å, half at 4.43 Å and all at 6.46 Å", "energy_meV_per_magnetic_atom": -13.1}, {"order": "spins opposed in half of the Eu–Eu pairs at 4.16 Å, all at 4.43 Å and all at 6.46 Å", "energy_meV_per_magnetic_atom": -12.0}, {"order": "parallel spins", "energy_meV_per_magnetic_atom": 0}]}, "ground_state": {"method": "r²SCAN", "program": "dft", "energy_above_hull_meV_per_atom": 0}, "notes_on_the_results": {"notes": ["By their coarse meshes of k-points, the list's energies can be several meV off.", "Its Eu has a moment of about 6 μB, which marks it as trivalent, or nearly so. The real trivalent ion has no moment in its ground state, since its orbital moment, which is left out here, cancels its spin. r²SCAN also puts its one empty majority-spin 4f level at or just above the Fermi level, which closes any real gap or makes it far too narrow.", "The magnetic order is undecided, since the lowest states are too close to rank with confidence. One of them has opposed spins and no net moment, and the values are for another. The pairs that F bridges at over 140° are Eu–F–Eu at 4.43 Å (163°).", "This is the lowest state found from 13 collinear starts. The list's distances and energies, per Eu, are from rougher runs with fewer k-points, on the structure to which parallel spins first relaxed. With the two compared states relaxed and with the full k-points, the best other state (spins opposed in half of the pairs at 4.16 Å, none at 4.43 Å and all at 6.46 Å) lies 0.5 meV per Eu higher. The gap depends on the order: in r²SCAN and on the same k-points, another state, with opposed spins and no net moment, has a gap that is 0.06 eV wider. The list leaves out further states, from −11.8 up.", "Parallel spins gain 19.9 meV per Eu by a distortion that changes the crystal's symmetry, to which an opposed order led, and the comparison allows for that. Much of that gain may come from another filling of the f orbitals, and not from the atoms' moves.", "A distortion to a lower symmetry strains the crystal by up to 0.7% and shifts atoms by up to 0.08 Å, which is averaged out in the structure that is given."]}}